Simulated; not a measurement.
{"formula": "Ba3(SH)4S", "space_group": "P-3m1", "property": "band gap", "method": {"name": "HSE06, without phonons or spin–orbit coupling, but for the values that name the coupling", "program": "dft", "known_error": "In our tests on 150 semiconductors to which it gave 1 to 4 eV, HSE06 missed the measured gap by 0.3 eV on average, and was up to about 1 eV too narrow in ionic ones."}, "values": {"band_gap_eV": 3.84, "gap_type": "indirect", "valence_top_at": "Γ", "conduction_bottom_at": "M", "least_direct_gap_eV": 4.02, "least_direct_gap_at": "M", "band_gap_with_spin_orbit_eV": 3.8}, "structure": {"cell": {"a": 4.792, "c": 15.851}, "sites": [["Ba", "1a", 0, 0, 0], ["Ba", "2d", "1/3", "2/3", 0.3882], ["H", "2d", "1/3", "2/3", 0.1776], ["H", "2d", "1/3", "2/3", 0.7905], ["S", "1b", 0, 0, 0.5], ["S", "2d", "1/3", "2/3", 0.093], ["S", "2d", "1/3", "2/3", 0.7058]], "relaxed_in": "r²SCAN+rVV10", "starting_structure": "a calculated one, made by putting other elements into a structure from the Materials Project or the Crystallography Open Database and relaxing it with the learned potential PET-OMat"}, "ground_state": {"method": "r²SCAN+rVV10", "program": "dft", "energy_above_hull_meV_per_atom": 83, "band_gap_eV": 3.15, "magnetic_order": "none"}, "notes_on_the_results": {"notes": ["The gap with spin–orbit coupling is HSE06's, less the 0.04 eV that the coupling takes from the gap in r²SCAN on this structure."]}, "run_times": {"this_property": ["HSE06 single point with band energies (12 atoms, 36 k-points, bands at 4 k-points): 22 s on 16 vCPUs (Intel Xeon).", "r²SCAN single point, 2 runs (12 atoms): 5 s (36 k-points) and 8 s (144 k-points) on 4 vCPUs (Intel Xeon).", "r²SCAN single point with band energies, 2 runs (12 atoms, 36 k-points): 9 s (bands at 22 k-points) and 14 s (bands at 50 k-points) on 4 vCPUs (Intel Xeon).", "r²SCAN+SOC single point with band energies (12 atoms, 36 k-points, with a search for the band edges over many further k-points): 9 s on 16 vCPUs (Intel Xeon).", "Together these used 11 vCPU-minutes.", "Of these, the runs added for a study of the band edges with spin–orbit coupling (methods run: r²SCAN, r²SCAN+SOC) used 4.8 vCPU-minutes.", "A calculation may also rest on runs that weren't added for it."]}}